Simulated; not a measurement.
{"formula": "Cs2PoF7", "space_group": "C2/c", "property": "orbital make-up of the electronic states", "method": {"name": "r²SCAN, with Löwdin's projections of the states", "program": "our DFT code", "known_error": "In our tests on 61 crystals, our DFT code and VASP agreed within 0.05 eV on a centre and 1 point on a share nine times in ten, but another choice of orbitals often changes a share by 10 to 60% of itself, and typically moves a centre by 0.1 eV, or by 0.3 for an early metal's d and 0.7 for a metal's p."}, "notes": ["Our DFT code projects the states on free atoms' orbitals, made orthogonal by Löwdin's method, and our own script averages over energy, so counts and shares are approximate.", "A shell's centre is the mean energy of the middle 80% of its filled states, over all its element's atoms, and its marks are the means around their 10% and 90% points. Its count includes its share of the bonds, so a formally empty shell has one too.", "What a shell has below the lowest energy that is counted, as in the 2s bands of N, O and F, is left out, so its count can be short.", "Energies are from the valence-band top, and states are counted down to −12 eV, or −17 for Cs 5p. A shell may have gaps between its marks, so its centre is a mean and needn't be a level. Weight in a distant band can pull a mark far out, and the centre too.", "The shares of the highest filled and the lowest empty state are means over any states that are degenerate with them. Those within 0.3 eV can differ, since a flatter band nearby can outweigh that state.", "The rest of the states lies in shells that aren't named, such as most elements' outer s, or in no orbital, as between the atoms. Most metals' empty p shells aren't projected on, so their neighbours' counts and shares take in part of that weight.", "The empty d shell of Cs isn't projected on, so the other atoms' shares take in part of that weight.", "These states are calculated without spin–orbit coupling, which would split Cs 5p and Po 6p.", "The remaining notes are on the crystal's structure and ground state.", "Nearly all the compounds of Po from which the hull is built are copies of like elements' compounds, so a missing competing phase is likelier than usual.", "Without spin–orbit coupling, the gap in r²SCAN of a compound of Pb, Bi or Po can be far wider than the real one, as it is in PbTe and Bi₂Te₃.", "r²SCAN can choose the wrong magnetic order, or give one to a crystal that really has none."], "caution": "The crystal's structure or ground state is in some doubt; see the notes after the results.", "structure": {"cell": {"a": 15.314, "b": 7.25, "c": 8.857, "beta": 130}, "sites": [["Cs", "8f", 0.1709, 0.0071, 0.2189], ["Po", "4e", 0, 0.5517, 0.25], ["F", "4e", 0, 0.8476, 0.25], ["F", "8f", 0.0713, 0.3718, 0.0373], ["F", "8f", 0.1057, 0.317, 0.4135], ["F", "8f", 0.1588, 0.3758, 0.8348]], "relaxed_in": "r²SCAN", "starting_structure": "a guess, made by putting other elements into another crystal's structure, with its cell estimated from like compounds, by learned potentials and a fit to DFT's volumes"}, "values": {"filled_shells": {"Cs 5p": {"electrons_per_atom": 6.0, "centre_eV": -5.39, "lower_mark_eV": -5.8, "upper_mark_eV": -4.0}, "Po 6p": {"electrons_per_atom": 1.2, "centre_eV": -4.85, "lower_mark_eV": -5.6, "upper_mark_eV": -4.4}, "F 2p": {"electrons_per_atom": 5.6, "centre_eV": -2.46, "lower_mark_eV": -4.7, "upper_mark_eV": -1.4}}, "shares_within_0.3_eV_of_the_valence_band_top_percent": {"F 2p": 73, "the rest": 26}, "shares_within_0.3_eV_of_the_conduction_band_bottom_percent": {"F 2p": 73, "the rest": 27}, "shares_of_the_highest_filled_state_percent": {"F 2p": 73, "the rest": 27}, "shares_of_the_lowest_empty_state_percent": {"F 2p": 72, "the rest": 27}}, "ground_state": {"method": "r²SCAN", "program": "our DFT code", "energy_above_hull_meV_per_atom": 0, "magnetic_order": "antiferromagnetic"}, "notes_on_the_results": {"notes": ["The highest energy at which Cs 5p holds most of the states is −5.09 eV, with no empty range between that and the next filled states.", "The remaining notes are on the crystal's structure and ground state.", "The crystal's relaxation moved far from the starting structure.", "Each spin is spread over several atoms or lies between them. The spin density's absolute value adds up to 1.09 μB per formula unit, and the moments within atomic spheres, without their signs, to 0.90. The state that counts as parallel spins has a net moment of 1.00 μB per formula unit.", "The ground state's band edges weren't searched for again with spin–orbit coupling, so its gap with that may be too wide."]}, "run_times": {"this_property": ["Our DFT code, r²SCAN single point with density of states (40 atoms, 48 k-points, 320-point k-mesh for the density of states, spin-polarised): 12 min on 16 vCPUs (Intel Xeon)."]}}